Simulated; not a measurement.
{"formula": "MgPt6In", "space_group": "P4/mmm", "property": "optical response and colour of a metal", "method": {"name": "r²SCAN", "program": "dft", "known_error": "In our tests on 21 metals, its reflectance near 633 nm missed the measured one by 4 percentage points in the median, but by 19 to 28 in copper, TiN and AuAl₂, and in an earlier test by 38 in VN."}, "notes": ["The spectrum is that of independent particles, without local fields or spin–orbit coupling. The free electrons' damping isn't calculated, but taken as 0.1 eV. The transitions between bands are smeared by 0.1 eV, and their lifetimes, which would smooth peaks and dips, are left out.", "A reflectance is a flat surface's at normal incidence, and the colour is that of its mirror reflection in daylight. They and ε are means over polarisations. The film is free-standing and has that mean ε, and the sunlight is AM1.5G. The sphere is far smaller than the wavelength, and a value for a range is a mean over photon energy. The dip is the lowest clear local minimum from 390 to 750 nm, and its place is only rough.", "The lowest plasmon is taken as the first energy at which ε₁ rises through zero with an ε₂ under 2, or under 5 if that zero is sharp. The strongest peak of energy loss can lie far higher. Over 8 eV ε₁ often grazes zero, so the plasmon can be many eV wide, and another zero could have counted. Its energy hasn't been tested against measurement."], "values": {"unscreened_plasma_energy_of_free_electrons_eV": 5.47, "least_unscreened_plasma_energy_over_polarisations_eV": 5.34, "polarisation_of_plasmon_and_onset": "none, as they are those of the mean ε", "lowest_plasmon_eV": 23.08, "interband_onset_eV": null, "reflectance_percent": {"450 nm": 63, "550 nm": 69, "633 nm": 59, "650 nm": 58}, "permittivity_at_633_nm": {"ε1": 4.0, "ε2": 31}, "dip_in_reflectance": {"wavelength_nm": 660, "reflectance_percent": 57}, "interband_ε2": {"0.5 eV": 49, "0.75 eV": 36, "1 eV": 32, "1.25 eV": 30, "1.5 eV": 32, "2 eV": 33, "3 eV": 13, "5 eV": 6.3}, "colour_CIELAB": {"L*": 85, "a*": -7, "b*": 3, "C*": 8}, "sunlight_absorbed_by_an_opaque_piece_percent": 35, "daylight_through_a_10_nm_film_percent": 13, "width_of_hyperbolic_range_eV": 0.0, "absorption_of_a_small_sphere_in_water_um2_per_um3": {"400 to 700 nm": 13, "700 to 1350 nm": 4.5}, "mean_interband_ε2_from_800_to_2500_nm": 34}, "structure": {"cell": {"a": 3.966, "c": 7.967}, "sites": [["Mg", "1a", 0, 0, 0], ["Pt", "1c", 0.5, 0.5, 0], ["Pt", "1d", 0.5, 0.5, 0.5], ["Pt", "4i", 0, 0.5, 0.2433], ["In", "1b", 0, 0, 0.5]], "relaxed_in": "r²SCAN", "starting_structure": "a calculated one from the Alexandria database"}, "ground_state": {"method": "r²SCAN", "program": "dft", "energy_above_hull_meV_per_atom": 2, "magnetic_order": "none"}, "notes_on_the_results": {"notes": ["The free electrons' plasma energy is 5.47 eV (5.5 across c and 5.3 along c). The mean ε₁ first rises through zero at 1.77 eV, but with an ε₂ of 27 that is too damped to count as a plasmon. The lowest zero that is sharp, or has little loss, is the plasmon at 23.08 eV.", "Up to 8 eV, the mean ε₂ of the transitions between bands has a local peak of 38 at 2.1 eV. It is already over 1 at 0.3 eV, the lowest energy that is looked at, so no onset is given. A clear window, in which it stays under 1 just above the plasmon, is looked for only where the plasmon lies under 5 eV.", "The absorption of a small sphere of it in water has no strong, clear peak between 0.5 and 5 eV, but rises to 76 μm² per μm³ by 5 eV. The sphere's plasmon needs ε₁ near −3.5 and a small ε₂.", "From 5.41 eV to 5.62 eV, ε₁ is negative for one polarisation and positive for another, and that is the widest of several such stretches. But to count as hyperbolic it has to be larger in size than ε₂ in both, and no such range is 0.05 eV wide. Within that stretch it comes nearest at 5.57 eV, where ε is −0.18 + 6.2i across c and 0.17 + 6.1i along c."]}, "run_times": {"this_property": ["r²SCAN single point with independent-particle optics (8 atoms, 486 k-points, 136 bands, k·p interpolation between the k-points): 82 s on 4 vCPUs (AMD EPYC)."]}}